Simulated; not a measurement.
{"series": "Decomposition of Ru(cymene)(L) in the gas", "what_changes": "the ligand L", "about": "These values are gathered from the members' own records, and the series may have further members that aren't given here. A pair of members is compared in the methods that have both. The methods disagree on it if two put it in opposite orders, each by more than any stated margin, and it's otherwise too close to tell if one is within that margin. Signs are counted likewise. A percentage is null where the mean size is within the margin. Agreement between methods doesn't show that they're right.", "quantities": [{"quantity": "log10 of the forward rate per second of the first step of decomposition, or of a ceiling on it, at 300 °C", "methods_and_checks": ["Single points in Gaussian bases in the DFT code, on PBE0-D3(BJ) structures, for the single steps that a search with the learned potential OrbMol-v2 found likeliest. Saddles have transition-state theory's rates, and bonds that break without one a ceiling, from rejoining at every collision. The rates are for 10 Pa of the vapour in 100 Pa of N2, and are forward ones alone, so less is lost where the products rejoin. Surfaces, chains and routes of several steps aren't counted, and can be far faster. Against 5 measured rates of silanes' and aluminium alkyls' eliminations at high pressure, the rates were off by a mean factor of 18.1 in ωB97M-V, 19.8 in PBE0-D3(BJ) and 86.0 in r²SCAN-D4. As free-energy barriers, in ωB97M-V, 8 differences between them of over 0.2 eV (0.68 on average) were 29% off, and 100% had the right sign. So ωB97M-V missed our pass mark (tenfold, with differences under 50% off and 85% right in sign). No transition metal's rate was checked, nor the slowing at low pressure."], "members": [{"member": "Ru(cymene)(chd)", "note": "In ωB97M-V at 300 °C the fastest is Ru(cymene)(chd) → Ru(chd) + cymene, which has only a ceiling. It's for single molecules, with no oligomer counted. Its own record has doubts.", "ωB97M-V": -7.8, "PBE0-D3(BJ)": -7.5, "r²SCAN-D4": -6.4, "ωB97M(2)": -11.2}, {"member": "Ru(cymene)(tmm)", "note": "In ωB97M-V at 300 °C the fastest is Ru(cymene)(tmm) → Ru(tmm) + cymene, which has only a ceiling. It's for single molecules, with no oligomer counted. Its own record has doubts.", "ωB97M-V": -6.8, "PBE0-D3(BJ)": -7.0, "r²SCAN-D4": -8.1, "ωB97M(2)": -12.6, "CCSD(T)": -10.4}], "agreement": {"margin": 0.5, "all methods": {"on_each_member's_sign": {"agree": 2, "disagree": 0}, "on_each_pair's_order": {"agree": 0, "disagree": 1}}, "PBE0-D3(BJ) against ωB97M-V": {"on_each_member's_sign": {"agree": 2, "disagree": 0}, "on_each_pair's_order": {"agree": 0, "disagree": 0, "too_close_to_tell": 1}, "mean_difference": 0.05, "mean_absolute_difference_as_percent_of_the_mean_size": 3.4, "mean_absolute_difference_in_changes_between_members_as_percent_of_their_mean_size": 50.0}, "r²SCAN-D4 against ωB97M-V": {"on_each_member's_sign": {"agree": 2, "disagree": 0}, "on_each_pair's_order": {"agree": 0, "disagree": 1}, "mean_difference": 0.05, "mean_absolute_difference_as_percent_of_the_mean_size": 18.5, "mean_absolute_difference_in_changes_between_members_as_percent_of_their_mean_size": 270.0}, "ωB97M(2) against ωB97M-V": {"on_each_member's_sign": {"agree": 2, "disagree": 0}, "on_each_pair's_order": {"agree": 0, "disagree": 1}, "mean_difference": -4.6, "mean_absolute_difference_as_percent_of_the_mean_size": 63.0, "mean_absolute_difference_in_changes_between_members_as_percent_of_their_mean_size": 240.0}}}]}